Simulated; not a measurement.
{"film": "amorphous In–Ga–Zn oxide (In:Ga:Zn = 1:4:1)", "defect": "none", "method": "Plane-wave PAW DFT in VASP 6.6.1, with the potentials In_d, Ga_d_GW, Zn, O and H, at 450 eV, in a periodic amorphous cell of about 72 metal atoms, made self-consistent at the one k-point (¼, ¼, ¼). Each run begins with a rough one in PBEsol, which in a charged cell gives a BRMIX warning, as it starts from neutral atoms. Every run is a single point at a structure that r²SCAN relaxed in our DFT code, in a cell that a learned potential had quenched. The O K edge is the absorption of X-rays by one O's 1s electron, in the dipole approximation, as the mean of three polarisations. The cell is made self-consistent, without spin, with a whole 1s electron or half of one taken from that O and from the cell, in the meta-GGA r²SCAN or LAK. With that density held, the empty levels are found at four special k-points. A line's energy is its level, plus the cost in total energy of the whole hole in the same functional, plus one constant for each method, which puts crystalline ZnO's highest peak at 537.6 eV, the median of seven published spectra, which span 1.1 eV. Lines are Gaussians, 1 eV wide at half height, and there are no vibrations or excitations of a second electron. Everything is for 528 to 548 eV. The edge is where the cross-section first reaches 0.25 Mb, the mean energy is weighted by it, and a peak is a maximum that stands out by 3% of the highest. An initial-state shift is the depth of r²SCAN's 1s level with no hole, less the mean in the perfect cell. The O were drawn at random. In, Ga and Zn count as bonded to O within 2.65, 2.35 and 2.5 Å, and to H within 2.45, 2.2 and 2.25, and H to O within 1.3.", "film's_making": "The film is modelled by 8 cubic, periodic and stoichiometric cells of 174 atoms, with no surface and no hydrogen of their own. A learned potential cooled each from a melt, at 10 K/ps from 1,900 to 700 K, at no pressure. r²SCAN relaxed the cells to zero pressure, though a cube keeps a shear stress of about 1 GPa, and aged them: it put a vacancy (neutral, and +2) or a proton at each O, or a hydride beside each metal atom, relaxed, undid that and relaxed again, and kept any form that was over 0.04 eV lower with no O–O or metal–metal bond. A wider search can still find lower ones. A sputtered or ALD film isn't made so, and its structure may differ.", "known_errors": "At three sites in r²SCAN with a whole hole, a 3×3×3 mesh in place of the four k-points changed the cross-section by 1% on average, and moved the edge and peaks by at most 0.1 eV, though a faint peak can come or go. No larger cell was tried, and no second code has repeated a spectrum.", "lab_check": "Six measured peaks of crystalline β-Ga₂O₃, In₂O₃ and Mg(OH)₂ were compared with our nearest ones. On the scale that we had fixed beforehand, from the highest peaks of ZnO and MgO, r²SCAN's with a whole hole were 1.0 eV off on average, or 30% of the peaks' spacing, which misses our bar of 15%. That matched different peaks of MgO, so after seeing the spectra we set the scale here on ZnO alone. On it the miss is 0.5 eV (15%) with a whole hole in either functional, which is no fresh test. Half a hole does as well on the oxides, but gives no separate first peak in the hydroxide. The heights weren't checked, and we found no measured spectrum of a film like these or of a defect.", "series": "O K edges: perfect cells of amorphous In–Ga–Zn oxide (In:Ga:Zn = 1:4:1)", "cell": {"name": "cell 3", "atoms": "In12 Ga48 Zn12 O102", "side_Å": 12.95, "film's_density_g/cm³": 5.53}, "atoms": [{"O": "atom 112", "neighbours_(and_how_many_O_each_metal_has)": "Ga at 1.86 Å (4 O), Ga at 1.91 Å (5 O), In at 2.17 Å (5 O)", "initial-state_shift_in_r²SCAN_eV": -0.28, "cross-section_in_Mb_at_every_0.5_eV_from_528_eV": {"r²SCAN, whole hole": "0.00 0.00 0.00 0.00 0.00 0.01 0.04 0.11 0.23 0.44 0.70 0.84 0.86 0.88 0.87 0.77 0.67 0.62 0.63 0.65 0.71 0.73 0.75 0.81 0.79 0.79 0.75 0.62 0.52 0.44 0.39 0.38 0.37 0.35 0.35 0.38 0.42 0.38 0.32 0.28 0.28"}, "peaks_in_eV_(and_Mb)": {"r²SCAN, whole hole": "534.7 (0.89), 539.6 (0.81), 546.0 (0.42)", "r²SCAN, half a hole": "535.2 (0.93), 540.8 (1.02), 545.7 (0.53)", "LAK, whole hole": "534.8 (0.89), 538.2 (0.72), 539.5 (0.73), 540.8 (0.74), 545.9 (0.42)"}, "edge_eV": {"r²SCAN, whole hole": 532.05, "r²SCAN, half a hole": 531.99, "LAK, whole hole": 532.04}, "mean_energy_eV": {"r²SCAN, whole hole": 538.81, "r²SCAN, half a hole": 539.18, "LAK, whole hole": 538.81}}, {"O": "atom 74", "neighbours_(and_how_many_O_each_metal_has)": "Ga at 1.81 Å (4 O), Zn at 1.94 Å (4 O), In at 2.01 Å (5 O)", "initial-state_shift_in_r²SCAN_eV": -0.54, "cross-section_in_Mb_at_every_0.5_eV_from_528_eV": {"r²SCAN, whole hole": "0.00 0.00 0.00 0.00 0.00 0.01 0.05 0.12 0.25 0.45 0.58 0.65 0.71 0.73 0.78 0.86 0.89 0.81 0.69 0.67 0.77 0.82 0.77 0.73 0.70 0.64 0.59 0.55 0.51 0.47 0.41 0.37 0.34 0.33 0.33 0.32 0.32 0.33 0.32 0.32 0.35"}, "peaks_in_eV_(and_Mb)": {"r²SCAN, whole hole": "535.9 (0.90), 538.4 (0.82)", "r²SCAN, half a hole": "536.0 (0.98), 539.4 (0.90)", "LAK, whole hole": "535.8 (0.86), 538.2 (0.78)"}, "edge_eV": {"r²SCAN, whole hole": 531.99, "r²SCAN, half a hole": 531.92, "LAK, whole hole": 531.92}, "mean_energy_eV": {"r²SCAN, whole hole": 538.78, "r²SCAN, half a hole": 539.18, "LAK, whole hole": 538.72}}, {"O": "atom 173", "neighbours_(and_how_many_O_each_metal_has)": "Ga at 1.84 Å (4 O), Ga at 1.87 Å (4 O), Ga at 2.04 Å (6 O)", "initial-state_shift_in_r²SCAN_eV": -0.09, "cross-section_in_Mb_at_every_0.5_eV_from_528_eV": {"r²SCAN, whole hole": "0.00 0.00 0.00 0.00 0.00 0.00 0.01 0.04 0.10 0.24 0.41 0.55 0.67 0.73 0.86 1.21 1.37 1.15 0.89 0.77 0.74 0.77 0.79 0.73 0.70 0.72 0.70 0.65 0.54 0.47 0.43 0.36 0.30 0.29 0.28 0.26 0.27 0.29 0.31 0.30 0.29"}, "peaks_in_eV_(and_Mb)": {"r²SCAN, whole hole": "535.9 (1.38), 538.9 (0.80)", "r²SCAN, half a hole": "536.2 (1.35), 540.8 (1.02)", "LAK, whole hole": "536.0 (1.32), 538.9 (0.77)"}, "edge_eV": {"r²SCAN, whole hole": 532.54, "r²SCAN, half a hole": 532.64, "LAK, whole hole": 532.52}, "mean_energy_eV": {"r²SCAN, whole hole": 538.75, "r²SCAN, half a hole": 539.28, "LAK, whole hole": 538.75}}, {"O": "atom 160", "neighbours_(and_how_many_O_each_metal_has)": "Ga at 1.81 Å (4 O), Ga at 1.82 Å (4 O), Zn at 2.03 Å (5 O)", "initial-state_shift_in_r²SCAN_eV": 0.04, "cross-section_in_Mb_at_every_0.5_eV_from_528_eV": {"r²SCAN, whole hole": "0.00 0.00 0.00 0.00 0.00 0.00 0.01 0.04 0.12 0.25 0.41 0.62 0.88 1.08 1.11 1.16 1.11 0.87 0.69 0.63 0.62 0.65 0.69 0.70 0.65 0.57 0.52 0.51 0.49 0.49 0.48 0.40 0.36 0.39 0.42 0.42 0.39 0.36 0.35 0.35 0.35"}, "peaks_in_eV_(and_Mb)": {"r²SCAN, whole hole": "535.6 (1.17), 539.3 (0.71), 545.2 (0.43)", "r²SCAN, half a hole": "535.9 (1.36), 539.4 (0.84)", "LAK, whole hole": "535.6 (1.15), 539.4 (0.65), 545.1 (0.44)"}, "edge_eV": {"r²SCAN, whole hole": 532.51, "r²SCAN, half a hole": 532.7, "LAK, whole hole": 532.42}, "mean_energy_eV": {"r²SCAN, whole hole": 538.9, "r²SCAN, half a hole": 539.36, "LAK, whole hole": 538.86}}, {"O": "atom 116", "neighbours_(and_how_many_O_each_metal_has)": "Ga at 1.84 Å (5 O), Ga at 1.89 Å (5 O), Ga at 2.01 Å (6 O)", "initial-state_shift_in_r²SCAN_eV": -0.51, "cross-section_in_Mb_at_every_0.5_eV_from_528_eV": {"r²SCAN, whole hole": "0.00 0.00 0.00 0.00 0.00 0.00 0.02 0.05 0.11 0.21 0.38 0.62 0.78 0.89 1.01 1.00 0.80 0.70 0.72 0.81 0.91 0.86 0.82 0.89 0.91 0.79 0.69 0.62 0.55 0.50 0.47 0.40 0.30 0.27 0.28 0.27 0.27 0.29 0.32 0.34 0.36"}, "peaks_in_eV_(and_Mb)": {"r²SCAN, whole hole": "535.2 (1.03), 538.1 (0.91), 539.8 (0.92)", "r²SCAN, half a hole": "535.2 (1.00), 538.0 (1.03), 540.4 (1.09)", "LAK, whole hole": "535.2 (0.99), 538.1 (0.88), 539.9 (0.87)"}, "edge_eV": {"r²SCAN, whole hole": 532.65, "r²SCAN, half a hole": 532.74, "LAK, whole hole": 532.65}, "mean_energy_eV": {"r²SCAN, whole hole": 538.91, "r²SCAN, half a hole": 539.41, "LAK, whole hole": 538.94}}, {"O": "atom 172", "neighbours_(and_how_many_O_each_metal_has)": "Ga at 1.84 Å (4 O), Ga at 1.96 Å (5 O), In at 2.11 Å (5 O)", "initial-state_shift_in_r²SCAN_eV": -0.35, "cross-section_in_Mb_at_every_0.5_eV_from_528_eV": {"r²SCAN, whole hole": "0.00 0.00 0.00 0.00 0.00 0.00 0.01 0.06 0.16 0.38 0.70 0.93 0.97 0.86 0.71 0.68 0.72 0.69 0.64 0.68 0.87 1.04 1.02 0.86 0.72 0.63 0.60 0.54 0.44 0.36 0.31 0.32 0.32 0.29 0.30 0.30 0.30 0.31 0.33 0.36 0.35"}, "peaks_in_eV_(and_Mb)": {"r²SCAN, whole hole": "533.9 (0.98), 536.0 (0.72), 538.7 (1.06)", "r²SCAN, half a hole": "534.3 (0.83), 538.8 (1.26)", "LAK, whole hole": "533.9 (0.93), 538.7 (1.01)"}, "edge_eV": {"r²SCAN, whole hole": 532.25, "r²SCAN, half a hole": 532.24, "LAK, whole hole": 532.17}, "mean_energy_eV": {"r²SCAN, whole hole": 538.66, "r²SCAN, half a hole": 539.09, "LAK, whole hole": 538.64}}, {"O": "atom 124", "neighbours_(and_how_many_O_each_metal_has)": "Ga at 1.85 Å (4 O), Ga at 1.98 Å (5 O), In at 2.20 Å (6 O), Zn at 2.24 Å (5 O)", "initial-state_shift_in_r²SCAN_eV": 0.56, "cross-section_in_Mb_at_every_0.5_eV_from_528_eV": {"r²SCAN, whole hole": "0.00 0.00 0.00 0.00 0.00 0.00 0.00 0.01 0.05 0.12 0.27 0.48 0.81 1.22 1.49 1.41 1.20 1.06 0.99 0.95 0.80 0.68 0.67 0.62 0.50 0.44 0.42 0.39 0.36 0.33 0.31 0.29 0.27 0.29 0.32 0.34 0.34 0.35 0.34 0.31 0.28"}, "peaks_in_eV_(and_Mb)": {"r²SCAN, whole hole": "535.1 (1.50), 546.6 (0.35)", "r²SCAN, half a hole": "536.0 (1.33), 538.8 (1.10), 546.1 (0.41)", "LAK, whole hole": "535.1 (1.47), 546.6 (0.34)"}, "edge_eV": {"r²SCAN, whole hole": 532.93, "r²SCAN, half a hole": 532.98, "LAK, whole hole": 532.88}, "mean_energy_eV": {"r²SCAN, whole hole": 538.47, "r²SCAN, half a hole": 538.86, "LAK, whole hole": 538.44}}, {"O": "atom 87", "neighbours_(and_how_many_O_each_metal_has)": "Ga at 1.88 Å (5 O), Zn at 1.95 Å (4 O), Zn at 2.00 Å (4 O), In at 2.42 Å (6 O)", "initial-state_shift_in_r²SCAN_eV": -0.37, "cross-section_in_Mb_at_every_0.5_eV_from_528_eV": {"r²SCAN, whole hole": "0.00 0.00 0.00 0.00 0.00 0.01 0.05 0.12 0.24 0.43 0.60 0.71 0.81 0.99 1.05 0.92 0.85 0.79 0.67 0.64 0.66 0.67 0.61 0.52 0.46 0.49 0.54 0.55 0.54 0.51 0.52 0.57 0.54 0.46 0.40 0.38 0.35 0.33 0.33 0.35 0.38"}, "peaks_in_eV_(and_Mb)": {"r²SCAN, whole hole": "534.8 (1.06), 541.6 (0.55), 543.6 (0.57)", "r²SCAN, half a hole": "535.5 (1.10), 538.6 (0.80), 541.1 (0.65), 543.4 (0.70)", "LAK, whole hole": "534.8 (1.03), 538.4 (0.64), 541.7 (0.54), 543.6 (0.56)"}, "edge_eV": {"r²SCAN, whole hole": 532.03, "r²SCAN, half a hole": 531.83, "LAK, whole hole": 531.94}, "mean_energy_eV": {"r²SCAN, whole hole": 538.85, "r²SCAN, half a hole": 539.15, "LAK, whole hole": 538.81}}], "mean_spectrum_of_those_atoms": {"cross-section_in_Mb_at_every_0.5_eV_from_528_eV": {"r²SCAN, whole hole": "0.00 0.00 0.00 0.00 0.00 0.00 0.02 0.07 0.16 0.31 0.51 0.68 0.81 0.92 0.98 1.00 0.95 0.84 0.74 0.73 0.76 0.78 0.77 0.73 0.68 0.63 0.60 0.55 0.50 0.45 0.41 0.39 0.35 0.33 0.34 0.34 0.33 0.33 0.33 0.32 0.33", "r²SCAN, half a hole": "0.00 0.00 0.00 0.00 0.00 0.01 0.04 0.09 0.18 0.30 0.44 0.56 0.65 0.78 0.91 1.02 1.05 0.98 0.89 0.88 0.91 0.93 0.94 0.90 0.86 0.85 0.83 0.76 0.66 0.59 0.55 0.49 0.44 0.43 0.42 0.41 0.40 0.39 0.38 0.37 0.37", "LAK, whole hole": "0.00 0.00 0.00 0.00 0.00 0.01 0.03 0.08 0.17 0.33 0.51 0.66 0.79 0.91 0.97 0.98 0.93 0.81 0.71 0.70 0.73 0.74 0.72 0.69 0.65 0.61 0.58 0.54 0.48 0.44 0.41 0.38 0.35 0.33 0.33 0.33 0.32 0.32 0.32 0.32 0.32"}, "peaks_in_eV_(and_Mb)": {"r²SCAN, whole hole": "535.4 (1.00), 538.5 (0.78)", "r²SCAN, half a hole": "535.9 (1.05), 538.8 (0.94)", "LAK, whole hole": "535.3 (0.98), 538.3 (0.74)"}, "edge_eV": {"r²SCAN, whole hole": 532.32, "r²SCAN, half a hole": 532.31, "LAK, whole hole": 532.27}, "mean_energy_eV": {"r²SCAN, whole hole": 538.77, "r²SCAN, half a hole": 539.19, "LAK, whole hole": 538.75}}, "run_times": ["r²SCAN ground state, with core levels and field gradients, in VASP (174 atoms): 761 s on 16 vCPUs (AMD EPYC).", "r²SCAN single point with a core hole, and its absorption at that density, in VASP, 8 runs (174 atoms): 1,673 to 3,866 s each on 16 vCPUs (AMD EPYC, Intel Xeon).", "r²SCAN single point with half a core hole, and its absorption at that density, in VASP, 8 runs (174 atoms): 1,984 to 3,416 s each on 16 vCPUs (AMD EPYC, Intel Xeon).", "LAK single point with a core hole, and its absorption at that density, in VASP, 8 runs (174 atoms): 2,108 to 3,175 s each on 16 vCPUs (AMD EPYC, Intel Xeon).", "LAK ground state, with core levels and field gradients, in VASP (174 atoms): 938 s on 16 vCPUs (AMD EPYC)."]}